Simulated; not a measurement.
{"formula": "Li3ZrV2Se6", "space_group": "C2/m", "property": "band gap", "method": {"name": "HSE06, without phonons or spin–orbit coupling", "program": "dft", "known_error": "In our tests on 44 magnetic insulators of 3d metals, HSE06 missed the measured gap, mostly an edge of absorption, by 0.7 eV on average, and was usually too wide."}, "notes": ["Whether the gap is direct is judged in the zone of the magnetic cell, which is twice as large as the crystal's primitive cell and folds its bands.", "HSE06 can open a false gap in a magnetic chalcogenide, pnictide or intermetallic compound of V, Cr, Fe, Co or Ni that is really a metal, or make a real gap far too wide: in one of our tests three times the measured one.", "The remaining notes are on the crystal's structure and ground state.", "r²SCAN can choose the wrong magnetic order, or give one to a crystal that really has none."], "caution": "Some of these results are doubtful; see the notes after them.", "structure": {"cell": {"a": 6.528, "b": 11.115, "c": 6.797, "beta": 108.63}, "sites": [["Li", "2a", 0, 0, 0], ["Li", "4g", 0, 0.329, 0], ["Zr", "2d", 0, 0.5, 0.5], ["V", "4h", 0, 0.1559, 0.5], ["Se", "4i", 0.2432, 0, 0.7454], ["Se", "8j", 0.2541, 0.172, 0.2663]], "relaxed_in": "r²SCAN", "starting_structure": "a calculated one from the Alexandria database"}, "values": {"band_gap_eV": 1.14, "gap_type": "indirect", "least_direct_gap_eV": 1.22}, "ground_state": {"method": "r²SCAN", "program": "dft", "energy_above_hull_meV_per_atom": 2, "band_gap_eV": 0.37, "magnetic_order": "antiferromagnetic"}, "notes_on_the_results": {"notes": ["HSE06's state is the lower of two that were found with the d or f orbitals filled differently, by 1 meV per atom.", "The remaining notes are on the crystal's structure and ground state.", "In its magnetic order, a distortion strains the crystal by up to 0.2%, which is averaged out in the structure that is given."]}, "run_times": {"this_property": ["HSE06 single point with band energies, 2 runs (24 atoms, 18 k-points, bands at 7 k-points, spin-polarised): 2.2 to 7.8 min each on 16 vCPUs (Intel Xeon).", "PBEsol+U single point, 2 runs (24 atoms, 8 k-points, spin-polarised): 23 to 31 s each on 4 vCPUs (Intel Xeon).", "PBEsol+U search for the lowest filling of the orbitals (24 atoms, 8 k-points, spin-polarised, light settings): 10 min on 4 vCPUs (Intel Xeon).", "Together these used 3.4 vCPU-hours."]}}